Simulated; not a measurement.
{"formula": "Sb2S6O21", "space_group": "P-1", "property": "point defect", "of": {"defect": "O vacancy", "site": ["O", "2i", 0.3799, 0.092, 0.0929]}, "method": {"name": "HSE06 supercell at one k-point, with the atoms held where r²SCAN+rVV10 left them after a search in PBEsol, and corrected for its size", "program": "VASP 6.6.1, with our DFT code for the band gap and the permittivities, and pydefect 0.10.1 for the correction", "known_error": "Seven anion vacancies' levels were 0.5 eV from measured ones on average."}, "notes": ["Only the nearest neighbours are listed, so longer bonds may be left out.", "The remaining notes are on the crystal's structure and ground state.", "The gap in r²SCAN+rVV10 is typically 20 to 30% too narrow, by our tests.", "With spin–orbit coupling a gap in r²SCAN+rVV10 is usually too narrow, so it needn't be nearer the real one than the gap without."], "caution": "Some of these results are doubtful; see the notes after them.", "structure": {"cell": {"a": 6.625, "b": 9.602, "c": 12.172, "alpha": 87.78, "beta": 83.79, "gamma": 83.77}, "sites": [["Sb", "2i", 0.211, 0.4079, 0.2856], ["Sb", "2i", 0.2356, 0.0819, 0.7436], ["S", "2i", 0.0878, 0.3231, 0.9243], ["S", "2i", 0.1097, 0.7005, 0.4563], ["S", "2i", 0.2863, 0.0247, 0.2078], ["S", "2i", 0.3464, 0.4357, 0.7556], ["S", "2i", 0.4301, 0.8091, 0.9096], ["S", "2i", 0.4722, 0.7721, 0.5469], ["O", "2i", 0.0026, 0.2937, 0.4357], ["O", "2i", 0.0548, 0.3405, 0.0404], ["O", "2i", 0.0667, 0.6255, 0.1454], ["O", "2i", 0.0818, 0.8239, 0.3876], ["O", "2i", 0.0891, 0.5694, 0.4009], ["O", "2i", 0.1129, 0.9655, 0.176], ["O", "2i", 0.1753, 0.1752, 0.8983], ["O", "2i", 0.2331, 0.5619, 0.7216], ["O", "2i", 0.2485, 0.1334, 0.2879], ["O", "2i", 0.272, 0.8993, 0.8556], ["O", "2i", 0.287, 0.4109, 0.8865], ["O", "2i", 0.299, 0.311, 0.7024], ["O", "2i", 0.3269, 0.8427, 0.6272], ["O", "2i", 0.3511, 0.6753, 0.4738], ["O", "2i", 0.3797, 0.7828, 0.0238], ["O", "2i", 0.3799, 0.092, 0.0929], ["O", "2i", 0.4093, 0.1442, 0.5287], ["O", "2i", 0.4009, 0.3499, 0.4057], ["O", "2i", 0.4305, 0.562, 0.2495], ["O", "2i", 0.448, 0.9139, 0.2375], ["O", "2i", 0.4889, 0.311, 0.1562]], "relaxed_in": "r²SCAN+rVV10", "starting_structure": "a measured one from the Crystallography Open Database"}, "values": {"host_band_gap_eV": 5.97, "stable_charges": null, "transition_levels": [{"charges": "+2/0", "above_valence_band_eV": 1.86, "below_conduction_band_eV": 4.12}, {"charges": "0/-2", "above_valence_band_eV": null, "below_conduction_band_eV": null}]}, "ground_state": {"method": "r²SCAN+rVV10", "program": "our DFT code", "energy_above_hull_meV_per_atom": 0, "magnetic_order": "none"}, "notes_on_the_results": {"notes": ["Charges from +2 to −2 were calculated, in a supercell of 116 atoms whose images lie 11.1 Å apart. There, at one mean-value k-point, away from Γ, VASP relaxed 15 defect structures with PBEsol, and then, with r²SCAN+rVV10, the best at each charge that the defect held. A relaxation stops, often at its first step in the second functional, once it is predicted to gain under 4 meV more in the first or 8 meV in the second, and that gain is counted. One that runs out of steps may have up to 50 meV left. The size correction (after Kumagai and Oba) uses a static permittivity of 7 to 22 by axis. Of three sites it is on the one that is lowest at a charge of +2, by 1.20 and 1.37 eV in PBEsol. Its other charges were started only there, and on another site its levels may differ. Of the 21 sites that O has, only three were calculated.", "VASP then ran HSE06 on five of the defect's structures and on the perfect cell, with the atoms held. Those are the states that were stable in r²SCAN or might become so, and the hybrid hasn't tested any other charge. The valence-band top is the perfect cell's highest level, moved by r²SCAN's step from its k-point to the true top, and the gap of 6.0 eV is HSE06's by our DFT code. These values leave out spin–orbit coupling, which narrows the ground state's gap by 0.16 eV.", "The study in r²SCAN has these doubts. At a charge of −2, but for the move of the conduction-band bottom to HSE06's, electrons are bound hardly more deeply than in the perfect crystal, if at all, and may lie on the host. So that charge isn't counted. Whether a charge more negative than 0 is stable isn't known, since that turns on an energy that this method can't give. The hybrid ran only on its structures, so a level beside a charge of −2 isn't settled here either.", "As the Fermi level rises through the gap, the defect's charge seems to go from +2 to 0, then −2. (+2/0) lies 1.86 eV above the valence-band top and 4.12 eV below the conduction-band bottom. It takes more than one electron at once (negative U), and there the charge +1 lies 0.75 eV higher. (0/−2) isn't settled, and came out 3.28 eV above the valence-band top and 2.69 eV below the conduction-band bottom. It takes more than one electron at once (negative U), and there the charge −1 lies 0.53 eV higher.", "Counting from the valence-band top, the study from r²SCAN+rVV10's energies, in the same gap, has (+2/0) at 1.78 eV; (0/−2) at 3.19 eV. Not all of that study's levels are settled.", "At a charge of +2, one S atom nearby moves 1.1 Å away from the site, and then has 4 O at 1.42 to 1.71 Å. At a charge of 0, its 2 nearest S (at first 1.61 to 1.65 Å away) move about 0.2 Å inwards. At a charge of −2, its 2 nearest S (at first 1.61 to 1.65 Å away) move by up to 0.3 Å inwards.", "At a charge of −2, HSE06 leaves a force of 0.9 eV/Å, net of any in the perfect cell, on an atom, so that state might gain up to some tenths of an eV by relaxing.", "HSE06 often makes so wide a gap too narrow, by a few tenths of an eV or, in the widest, by over 2 eV, so levels may lie further from one edge or both than is given, and one just inside the true gap may be missed.", "The remaining notes are on the crystal's structure and ground state.", "The ground state's band edges weren't searched for again with spin–orbit coupling, so its gap with that may be too wide."]}, "run_times": {"this_property": ["Our DFT code, r²SCAN single point, 2 runs (58 atoms): 12 s (12 k-points) and 37 s (60 k-points) on 16 vCPUs (AMD EPYC).", "Our DFT code, r²SCAN single point with band energies, 3 runs (58 atoms): from 29 s (30 k-points, bands at 4 k-points) to 54 s (12 k-points, bands at 87 k-points) on 16 vCPUs (AMD EPYC), summing to 2.1 min.", "Our DFT code, HSE06 single point with band energies (58 atoms, 8 k-points, bands at 4 k-points): 6.4 min on 32 vCPUs (AMD EPYC).", "Our DFT code, r²SCAN DFPT Γ-point phonons, permittivity and Born charges with their ground state (58 atoms, 12 k-points, further k-points of its own for the field's response): 4.3 min on 16 vCPUs (AMD EPYC).", "pydefect, finite-size charge corrections, 20 runs: 2 to 4 s each on 4 vCPUs, summing to 59 s.", "Its runs, timed or not, include those on the perfect crystal, and the semilocal search for the defect's structures."]}}